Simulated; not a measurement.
{"formula": "PbCdCoO4", "space_group": "Imma", "property": "altermagnetism and spin splitting", "method": {"name": "r²SCAN+U (U = 2.3 eV on Co)", "program": "dft", "known_error": "Its classing of a given order agreed with a second analysis for all 137 antiferromagnets in our tests, so it is as sure as the calculated order and structure."}, "notes": ["The values leave out spin–orbit coupling.", "The remaining notes are on the crystal's structure and ground state.", "In our tests on oxides, the gap in r²SCAN with a U missed measured ones by 0.5 eV on average, and was about as often too wide as too narrow.", "r²SCAN+U can choose the wrong magnetic order, or give one to a crystal that really has none."], "caution": "The crystal's structure or ground state is in some doubt; see the notes after the results.", "structure": {"cell": {"a": 6.287, "b": 6.616, "c": 9.096}, "sites": [["Pb", "4a", 0, 0, 0], ["Cd", "4e", 0, 0.25, 0.6411], ["Co", "4c", 0.25, 0.25, 0.25], ["O", "8h", 0, 0.0341, 0.2347], ["O", "8i", 0.2322, 0.25, 0.0129]], "relaxed_in": "r²SCAN+U (U = 2.3 eV on Co)", "starting_structure": "a calculated one from the Alexandria database"}, "values": {"is_altermagnet": false, "largest_spin_moment_within_a_sphere_μB": 2.64, "best_other_order_less_best_altermagnet_meV_per_magnetic_atom": -3.9}, "ground_state": {"method": "r²SCAN+U", "program": "dft", "energy_above_hull_meV_per_atom": 46, "magnetic_order": "antiferromagnetic"}, "notes_on_the_results": {"notes": ["In the calculated order, spins are opposed in all of the Co–Co pairs at 3.14 Å. The real crystal's pattern can be another.", "It isn't an altermagnet, since a translation takes one spin's atoms to the other's, which makes the two spins' bands the same at every k-point. Of the orders that were searched, the best altermagnet lies 3.9 meV per Co higher. That compares the best order of each sort on the structure and k-points of the search's rougher runs, and so leaves out what each gains by relaxing.", "The remaining notes are on the crystal's structure and ground state.", "The ground state's band edges weren't searched for again with spin–orbit coupling, so its gap with that may be too wide."]}}